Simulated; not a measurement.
{"formula": "SrCoNpO5", "space_group": "C2/c", "property": "relaxed structure and formation energy", "method": {"name": "r²SCAN+U (U = 2.3 eV on Co)", "program": "dft", "known_error": "On oxides and halides with a U in our tests, it missed measured formation enthalpies by 0.03 eV per atom and volumes by 1% on average."}, "notes": ["A learned potential took the relaxation's first steps, and DFT finished it. No distortion of lower symmetry was looked for, except any that an order of spins or orbitals brings, so the crystal may be unstable against one.", "The values with spin–orbit coupling rest on a further run, with no atom moved and the spins started along c. All the others leave it out. With Pa to Cm we haven't tested the coupling's effect on the formation energy against measurement, and it can differ much between functionals and between programs.", "The hull is built from a list of measured and predicted phases of these elements, in the same method. Most of those were relaxed by a learned potential and then loosely by DFT, which in a few left the potential's cell as it was.", "The energies of the metals with a U, and of O₂, F₂ and Cl₂, each have a shift that is fitted to measured formation enthalpies.", "A label such as O1 counts that element's sites, in the structure's order.", "Our list of phases has no other structure of this formula, so none was compared.", "A partly filled 5f shell has several states in r²SCAN, and a calculation can end in one that is up to 0.1 eV per atom above the lowest, with another gap and another ranking of the magnetic orders.", "The moments on neptunium are the spins alone, without the orbital moment, which opposes the spin and is usually as large or larger. The real moments on neptunium, and their order, may be quite different, or they may vanish.", "Neptunium has no stable isotope, so this crystal is radioactive.", "With spin–orbit coupling a gap in r²SCAN+U is usually too narrow, so it needn't be nearer the real one than the gap without.", "r²SCAN+U can choose the wrong magnetic order, or give one to a crystal that really has none."], "caution": "Some of these results are doubtful; see the notes after them.", "structure": {"cell": {"a": 7.023, "b": 9.612, "c": 7.921, "beta": 114.33}, "sites": [["Sr", "4e", 0, 0.3306, 0.25], ["Co", "4e", 0, 0.6874, 0.25], ["Np", "4a", 0, 0, 0], ["O", "4e", 0, 0.0748, 0.25], ["O", "8f", 0.0975, 0.199, 0.598], ["O", "8f", 0.1968, 0.4488, 0.9134]], "relaxed_in": "r²SCAN+U (U = 2.3 eV on Co)", "before_relaxation": {"source": "a calculated one from the Alexandria database", "space_group": "C2/c", "cell": {"a": 7.199, "b": 9.661, "c": 8.016, "beta": 115.62}, "sites": [["Sr", "4e", 0, 0.3284, 0.25], ["Co", "4e", 0, 0.689, 0.25], ["Np", "4a", 0, 0, 0], ["O", "4e", 0, 0.072, 0.25], ["O", "8f", 0.095, 0.2009, 0.5961], ["O", "8f", 0.1996, 0.4502, 0.9061]]}}, "values": {"formation_energy_eV_per_atom": -2.797, "energy_above_hull_meV_per_atom": 46, "band_gap_eV": 1.56, "gap_is_direct": false, "least_direct_gap_eV": 1.82, "density_g_per_cm3": 6.32, "volume_Å3_per_atom": 15.22, "magnetic_order": "ferromagnetic", "kind_of_order_is_decided_in_this_method": true, "net_moment_μB_per_formula_unit": 4.0, "formation_energy_with_spin_orbit_eV_per_atom": -2.833, "band_gap_with_spin_orbit_eV": 1.35, "dimensions_of_bonding": 3, "is_polar": false, "nearest_neighbours_Å": {"Co–O": 1.95, "Np–O": 2.01, "Sr–O": 2.46}, "neighbours": {"Sr": "7 O at 2.46 to 2.85 Å", "Co": "4 O (2 at 1.95 and 2 at 1.96 Å) [CoO₄ tetrahedron, angles 96 to 117°]", "Np": "6 O (2 at 2.01, 2 at 2.07 and 2 at 2.11 Å) [NpO₆ octahedron, angles 85 to 95°]", "O1": "2 Np at 2.11 Å (140° apart) and 1 Sr at 2.46 Å", "O2": "1 Co at 1.95 Å, 1 Np at 2.07 Å and 2 Sr at 2.59 and 2.85 Å", "O3": "1 Co at 1.96 Å, 1 Np at 2.01 Å and 1 Sr at 2.57 Å"}, "shortest_distances_of_other_pairs_Å": {"Sr–Co": 3.43, "Co–Np": 3.6, "Sr–Np": 3.63, "Np–Np": 3.96}, "lowest_mixture_of_other_formulas": [{"formula": "Sr5Np5O18", "space_group": "P-1", "share_of_atoms": 0.583, "formation_energy_eV_per_atom": -3.497, "structure_is_by_analogy": true}, {"formula": "Co3O4", "space_group": "Fd-3m", "share_of_atoms": 0.292, "formation_energy_eV_per_atom": -1.309, "structure_is_from": "the Materials Project"}, {"formula": "SrNpO4", "space_group": "Pbcm", "share_of_atoms": 0.125, "formation_energy_eV_per_atom": -3.375, "structure_is_by_analogy": true}], "energy_above_that_mixture_meV_per_atom": 46}, "notes_on_the_results": {"notes": ["Through its 7 O, Sr shares edges with 2 Sr, 1 Co and 4 Np, and corners with 4 Co. Through its 4 O, Co shares an edge with 1 Sr, and corners with 4 Sr and 4 Np. Through its 6 O, Np shares edges with 4 Sr, and corners with 4 Co and 2 Np (Np–O–Np 140°).", "The formation energy is relative to fcc Sr (ferromagnetic in r²SCAN, unlike the real metal; the moments lower that metal by about 8 meV per Sr atom), Co's fitted energy, α-Np and O₂'s fitted energy.", "Occupations of the d shells' natural orbitals, out of 1 for each spin, with U = 2.3 eV on Co: Co, majority 0.99 × 3, 0.98 × 2 and minority 0.99, 0.98, 0.12, 0.10 × 2.", "The electrons with a U may settle in several states, and this is the lowest that a search found in this cell.", "The band gap runs from the top of the valence bands at Γ in the minority spin to the bottom of the conduction bands at Γ in the other. The least direct gap within one spin lies at Γ. r²SCAN puts the filled 5f levels of neptunium too high and the empty ones too low, so the real gap may be much wider than r²SCAN's, as it was by 1.5 to 2 eV in our tests of three dioxides."]}, "run_times": {"relaxation_and_ground_state": ["The learned potential PET-OMat, first guess at the structure, which DFT may not use (16 atoms): 7 s on 4 vCPUs (AMD EPYC).", "r²SCAN+U single point, 11 runs (16 atoms): from 22 s (45 k-points, spin-polarised, light settings) to 66 s (45 k-points, spin-polarised) on 4 vCPUs, summing to 6.8 min.", "r²SCAN+U single point, 24 runs (spin-polarised): from 10 s (16 atoms, 45 k-points, light settings) to 4.5 min (64 atoms, 12 k-points, light settings) on 16 vCPUs, summing to 27 min.", "r²SCAN+U search for the lowest filling of the orbitals, 2 runs (16 atoms, 12 k-points, spin-polarised, light settings): 25 to 67 s each on 4 vCPUs (Intel Xeon).", "r²SCAN+U relaxation (16 atoms, 45 k-points, spin-polarised, 8 steps): 66 s on 16 vCPUs (AMD EPYC).", "r²SCAN+U single point with band energies, 2 runs (16 atoms, 192 k-points, spin-polarised): 74 s (bands at 5 k-points) and 95 s (bands at 108 k-points) on 16 vCPUs (Intel Xeon).", "r²SCAN+U single point with band energies (16 atoms, 30 k-points, bands at 15 k-points, spin-polarised): 74 s on 4 vCPUs (Intel Xeon).", "r²SCAN+U+SOC single point with band energies, 2 runs (16 atoms, 30 k-points): 47 s (bands at 15 k-points) and 4.0 min (with a search for the band edges over many further k-points) on 16 vCPUs (AMD EPYC).", "Together these used 10 vCPU-hours."]}}